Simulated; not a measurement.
{"formula": "Ba2AgPuO6", "space_group": "I4/m", "property": "band gap", "method": {"name": "HSE06, without phonons or spin–orbit coupling", "program": "dft", "known_error": "We have no test on such magnets, and in our tests on four magnetic dioxides of actinides HSE06 missed the measured gap by 0.3 eV on average."}, "notes": ["Whether the gap is direct is judged in the zone of the magnetic cell, which is twice as large as the crystal's primitive cell and folds its bands.", "Spin–orbit coupling, which is left out, splits a partly filled f shell, and may change this gap markedly.", "The remaining notes are on the crystal's structure and ground state.", "A partly filled 5f shell has several states in r²SCAN, and a calculation can end in one that is up to 0.1 eV per atom above the lowest, with another gap and another ranking of the magnetic orders.", "r²SCAN puts the filled 5f levels of plutonium too high and the empty ones too low, so the real gap may be much wider than r²SCAN's, as it was by 1.5 to 2 eV in our tests of three dioxides.", "r²SCAN can choose the wrong magnetic order, or give one to a crystal that really has none."], "caution": "The crystal's structure or ground state is in some doubt; see the notes after the results.", "structure": {"cell": {"a": 6.03, "c": 8.778}, "sites": [["Ag", "2a", 0, 0, 0], ["Ba", "4d", 0, 0.5, 0.25], ["Pu", "2b", 0, 0, 0.5], ["O", "4e", 0, 0, 0.2704], ["O", "8h", 0.2169, 0.3255, 0]], "relaxed_in": "r²SCAN", "starting_structure": "a calculated one, made by putting other elements into a structure from the Materials Project or the Crystallography Open Database and relaxing it with the learned potential PET-OMat"}, "values": {"band_gap_eV": 2.21, "gap_type": "direct", "least_direct_gap_eV": 2.21, "band_gap_with_spin_orbit_eV": null}, "ground_state": {"method": "r²SCAN", "program": "dft", "energy_above_hull_meV_per_atom": 0, "band_gap_eV": 1.26, "band_gap_with_spin_orbit_eV": 0.91, "magnetic_order": "antiferromagnetic"}, "notes_on_the_results": {"notes": ["HSE06 with spin–orbit coupling isn't set up here for magnets. The change that the coupling makes in r²SCAN would leave a gap of 1.86 eV, but what it does to this partly filled shell there needn't hold in HSE06.", "The remaining notes are on the crystal's structure and ground state.", "The ground state's moments on plutonium are the spins alone, without the orbital moments that spin–orbit coupling brings. The real moments on plutonium, and their order, may be quite different, or they may vanish."]}, "run_times": {"this_property": ["HSE06 single point with band energies, 2 runs (20 atoms, 32 k-points, bands at 1 k-point, spin-polarised): 2.8 to 4.2 min each on 16 vCPUs (AMD EPYC).", "PBEsol+U single point, 2 runs (20 atoms, 8 k-points, spin-polarised): 11 to 15 s each on 4 vCPUs (AMD EPYC).", "PBEsol+U search for the lowest filling of the orbitals (20 atoms, 8 k-points, spin-polarised, light settings): 79 s on 4 vCPUs (AMD EPYC).", "Together these used 2.0 vCPU-hours."]}}